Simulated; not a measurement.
{"material": "amorphous SiO₂/largely crystalline HfO₂ with an oxide layer of 50% Bi and 50% Sc, at 3.6×10¹⁴ cations/cm²", "family": "thinner and thicker dipole layers between amorphous silica and largely crystalline hafnia", "design": {"dopant": "Sc", "codopant": "Bi", "share": 50, "cations": 4}, "added_cations_1e14_per_cm2": {"Bi": 1.81, "Sc": 1.81}, "method": "Learned potentials made this structure. NEP89 quenched the two films, and PET-MAD relaxed them, and then, with every mass set to 25 u, melted the middle of the stack at 5000 K, held it at 3200 K for 4.5 ps, cooled it to 1400 K in 9 ps and then to 100 K, and relaxed it. r²SCAN at 500 eV (PAW, Γ point, dipole correction) then relaxed it for up to 12 steps, towards 0.12 eV/Å. Atoms tagged 0 stayed where the potentials put them, and those tagged 2 moved as one body. The undoped stacks' and crystalline oxides' values were calculated beforehand in the DFT code, with the same PAW files. A threshold shift is the vacuum step of a blank, which is the same stack with a layer of HfO₂, less this stack's. The blank's layer has as many cations as this one. What HSE06 adds to the blank is taken from a blank with eight. No cell was tested for whether bonds still join the silica to the hafnia.", "check_against_measurements": "At this dose the method failed its check. With La, Al and Y, mean shifts from the blank were 0.165 V off, where predicting no shift gives 0.166, though the three came out in the measured order. From the stack with no layer, which wasn't the check's zero, they were 0.05 V off. The measured values were interpolated or scaled from other doses, and the other elements and quantities are unchecked at this one. No measured shift was compared for Bi. Measured with Sc alone, in other stacks: −0.05 V for a whole film of its oxide, with fixed charge taken out (Adachi et al., ECS Transactions 11(4), 157, 2007).", "limits": "There is no silicon channel, gate metal or fixed charge, and the layer was put at the interface by hand. The potentials have no explicit long-range electrostatics. PET-MAD's energies favour large dipoles more than r²SCAN's do, so it probably exaggerates differences between layers. The slab's free faces can set its gap. The melt's height is fixed by an assumed volume for each oxide, which the added thickness mostly repeats.", "note": "This is one small glass. Its step scatters from glass to glass by 0.6 to 1.2 V, depending on the layer, so only the mean of many is a prediction. A state's shares are as the DFT code divides it among the atoms, and another division would give other shares.", "zero_of_the_shifts": "The blank only adds HfO₂ to HfO₂, which should shift nothing, yet its vacuum step lies 0.21 ± 0.05 V from that of the stack with no layer, for an unknown cause. So the zero of these shifts is unsure by about that much, and those from the blank were mostly more negative than the measured ones.", "threshold_shift_of_all_cells_V": {"mean": -0.332, "standard_error": 0.062, "cells": 126, "mean_from_the_stack_with_no_layer": -0.119}, "r2SCAN": {"vacuum_step_hafnia_less_silica_eV": -2.392, "slab_gap_eV": 3.085, "highest_filled_state_shares": {"O": 0.96, "Si": 0.03, "Hf": 0.0, "Sc": 0.0, "Bi": 0.01}, "lowest_empty_state_shares": {"O": 0.43, "Si": 0.0, "Hf": 0.22, "Sc": 0.0, "Bi": 0.35}, "threshold_shift_V": 0.554, "largest_force_left_eV_per_angstrom": 0.12, "dopants": {"Bi": {"effective_coordination_number": 3.45, "oxygen_bond_angstrom": 2.164, "share_of_its_oxygens_on_Si": 0.43, "share_of_its_oxygens_on_Hf": 0.57}, "Sc": {"effective_coordination_number": 3.78, "oxygen_bond_angstrom": 1.987, "share_of_its_oxygens_on_Si": 0.71, "share_of_its_oxygens_on_Hf": 0.57}}, "Si_O_Si_bridges": 41, "oxygens_on_one_Si": 14, "O_O_bonds": 0}, "structure_from_the_learned_potentials": {"cell_angstrom": [10.5, 10.5, 28.0], "elements": "O Si Si O O Si Si O O Si O O O O O O Si Si O O O O O Si O O O O O Si O O Si Si Si O O O O O Si O Si O O Si O Si O O O O O O Si Si Si O Si O Si O O O O O Si Si Si O O O O O O O Hf O O Hf Hf O Hf O Hf O O Hf O O O Hf O O Hf O Hf O O Hf O O O O Hf O O O Hf Hf O O O Hf O Hf O Hf O O O Hf O Hf O Hf O O O Hf O O Hf O O Hf O Hf O O O Hf O O O O Sc Bi Sc O Bi O O O", "tags": "0111011010010010000011001111000001011000110100110100011000110100110110001221211212112121121222211112112222122112222121112112211212111221221121221111111111", "positions_angstrom": [[3.617, 1.126, 7.44], [0.428, 0.902, 11.502], [8.137, 0.998, 11.92], [8.096, 0.969, 10.3], [2.63, 7.328, 5.613], [6.514, 5.832, 16.003], [2.808, 7.233, 13.473], [6.095, 4.151, 5.85], [6.068, 4.431, 12.678], [1.507, 3.139, 6.236], [9.418, 0.23, 6.067], [1.935, 8.269, 10.067], [2.141, 4.634, 5.997], [0.182, 6.115, 6.059], [6.11, 3.02, 10.252], [10.441, 2.784, 5.903], [6.279, 2.517, 6.04], [1.749, 6.162, 6.389], [7.219, 9.412, 6.918], [8.988, 1.961, 7.99], [2.573, 6.422, 14.894], [0.708, 9.856, 11.785], [2.459, 2.173, 5.339], [8.832, 9.543, 7.019], [3.894, 6.35, 12.68], [3.408, 8.722, 13.803], [8.075, 10.036, 12.533], [1.45, 7.48, 12.619], [9.32, 8.074, 6.623], [2.61, 7.685, 8.708], [4.846, 8.746, 6.38], [6.202, 2.205, 7.639], [6.778, 5.261, 6.84], [7.267, 9.096, 13.605], [9.443, 6.507, 6.995], [0.166, 1.176, 9.93], [6.943, 1.959, 12.446], [1.699, 2.822, 7.831], [9.465, 6.393, 8.626], [7.808, 2.2, 5.588], [0.912, 8.284, 11.313], [5.77, 9.762, 13.646], [3.26, 8.761, 6.156], [10.021, 7.625, 10.873], [5.09, 1.649, 5.324], [9.194, 1.832, 6.365], [3.114, 1.634, 9.98], [3.22, 1.682, 11.592], [9.324, 9.931, 8.518], [0.265, 5.061, 10.6], [3.969, 6.852, 9.022], [2.619, 8.9, 7.634], [6.53, 4.688, 8.34], [1.628, 1.927, 11.997], [5.929, 3.064, 11.839], [3.077, 2.262, 8.467], [6.088, 8.315, 7.286], [6.265, 6.781, 6.796], [9.62, 6.149, 10.236], [2.156, 4.366, 13.116], [3.602, 1.123, 5.809], [3.702, 0.396, 12.377], [8.343, 5.433, 6.496], [1.749, 6.509, 7.996], [4.681, 8.774, 11.381], [1.134, 7.864, 16.822], [5.746, 3.326, 8.717], [9.251, 0.897, 9.17], [4.436, 9.491, 12.775], [5.972, 8.356, 8.919], [3.092, 10.142, 5.306], [4.138, 3.494, 8.567], [9.669, 4.829, 13.46], [0.23, 7.909, 20.67], [0.279, 9.66, 22.625], [7.299, 0.978, 17.211], [1.644, 9.658, 21.15], [1.369, 9.677, 19.032], [3.553, 3.265, 15.225], [6.893, 2.652, 21.169], [0.036, 8.148, 18.447], [5.482, 0.907, 20.68], [7.977, 2.851, 17.368], [3.497, 4.748, 17.797], [9.485, 4.403, 22.261], [4.282, 2.846, 12.126], [8.337, 9.656, 22.691], [0.167, 4.312, 18.587], [4.405, 2.256, 17.913], [8.005, 4.402, 20.882], [9.654, 10.1, 17.714], [6.893, 6.153, 21.168], [3.08, 9.657, 22.685], [8.339, 6.156, 22.69], [1.644, 2.658, 21.148], [6.841, 9.52, 19.069], [5.47, 7.985, 18.491], [1.064, 4.448, 16.624], [1.089, 6.165, 18.843], [6.896, 9.654, 21.164], [8.762, 7.776, 17.845], [7.989, 9.247, 15.044], [5.523, 2.652, 22.641], [5.478, 4.401, 20.682], [1.643, 6.159, 21.15], [2.759, 7.909, 20.866], [6.508, 4.426, 16.983], [8.008, 7.904, 20.877], [9.483, 7.905, 22.26], [5.288, 4.309, 18.606], [6.102, 6.104, 19.092], [5.479, 7.898, 20.682], [8.338, 2.652, 22.694], [9.485, 0.905, 22.259], [5.524, 6.15, 22.641], [2.316, 6.254, 16.875], [0.228, 4.407, 20.669], [5.638, 0.714, 18.484], [8.245, 5.726, 10.988], [7.238, 7.585, 13.066], [0.28, 2.658, 22.626], [2.778, 2.913, 16.938], [6.643, 2.735, 19.054], [4.226, 4.406, 22.263], [5.523, 9.654, 22.632], [4.035, 4.595, 13.752], [9.093, 4.772, 17.498], [2.762, 0.906, 20.864], [9.545, 2.466, 18.54], [4.227, 7.905, 22.263], [4.116, 9.845, 18.87], [8.936, 2.912, 15.599], [0.439, 0.92, 18.462], [2.758, 4.41, 20.867], [0.279, 6.156, 22.627], [9.655, 4.655, 15.461], [0.233, 0.912, 20.669], [4.228, 0.905, 22.261], [1.762, 1.143, 16.948], [1.548, 2.8, 18.958], [8.01, 0.904, 20.874], [7.799, 9.349, 16.977], [3.081, 2.657, 22.677], [3.081, 6.159, 22.682], [5.245, 5.599, 15.068], [6.442, 7.254, 16.787], [7.783, 5.73, 12.906], [5.453, 7.083, 10.439], [0.557, 4.043, 12.22], [5.574, 9.654, 16.955], [3.184, 9.566, 16.98], [3.701, 7.49, 17.649], [7.914, 5.689, 15.152], [9.654, 1.59, 12.289]]}, "structure_after_r2SCAN": {"cell_angstrom": [10.5, 10.5, 28.0], "elements": "O Si Si O O Si Si O O Si O O O O O O Si Si O O O O O Si O O O O O Si O O Si Si Si O O O O O Si O Si O O Si O Si O O O O O O Si Si Si O Si O Si O O O O O Si Si Si O O O O O O O Hf O O Hf Hf O Hf O Hf O O Hf O O O Hf O O Hf O Hf O O Hf O O O O Hf O O O Hf Hf O O O Hf O Hf O Hf O O O Hf O Hf O Hf O O O Hf O O Hf O O Hf O Hf O O O Hf O O O O Sc Bi Sc O Bi O O O", "tags": "0111011010010010000011001111000001011000110100110100011000110100110110001221211212112121121222211112112222122112222121112112211212111221221121221111111111", "positions_angstrom": [[3.617, 1.126, 7.44], [0.386, 0.879, 11.499], [8.1, 0.972, 11.892], [8.069, 0.977, 10.277], [2.63, 7.328, 5.613], [6.398, 5.808, 15.877], [2.766, 7.193, 13.384], [6.095, 4.151, 5.85], [6.029, 4.392, 12.64], [1.507, 3.139, 6.236], [9.418, 0.23, 6.067], [1.892, 8.26, 10.049], [2.141, 4.634, 5.997], [0.182, 6.115, 6.059], [6.104, 2.996, 10.245], [10.441, 2.784, 5.903], [6.279, 2.517, 6.04], [1.749, 6.162, 6.389], [7.219, 9.412, 6.918], [8.988, 1.961, 7.99], [2.498, 6.36, 14.779], [0.651, 9.835, 11.768], [2.459, 2.173, 5.339], [8.832, 9.543, 7.019], [3.837, 6.316, 12.57], [3.398, 8.661, 13.76], [8.044, 9.993, 12.461], [1.397, 7.476, 12.58], [9.32, 8.074, 6.623], [2.61, 7.685, 8.708], [4.846, 8.746, 6.38], [6.202, 2.205, 7.639], [6.778, 5.261, 6.84], [7.208, 9.054, 13.503], [9.443, 6.507, 6.995], [0.139, 1.189, 9.935], [6.894, 1.907, 12.438], [1.699, 2.822, 7.831], [9.465, 6.393, 8.626], [7.808, 2.2, 5.588], [0.855, 8.273, 11.278], [5.734, 9.756, 13.582], [3.26, 8.761, 6.156], [9.958, 7.611, 10.869], [5.09, 1.649, 5.324], [9.194, 1.832, 6.365], [3.09, 1.611, 9.968], [3.175, 1.643, 11.574], [9.324, 9.931, 8.518], [0.238, 5.058, 10.562], [3.969, 6.852, 9.022], [2.619, 8.9, 7.634], [6.53, 4.688, 8.34], [1.592, 1.889, 11.992], [5.895, 3.016, 11.821], [3.077, 2.262, 8.467], [6.088, 8.315, 7.286], [6.265, 6.781, 6.796], [9.59, 6.138, 10.216], [2.093, 4.339, 13.005], [3.602, 1.123, 5.809], [3.635, 0.359, 12.373], [8.343, 5.433, 6.496], [1.749, 6.509, 7.996], [4.638, 8.77, 11.326], [0.962, 7.768, 16.646], [5.746, 3.326, 8.717], [9.236, 0.896, 9.161], [4.398, 9.462, 12.726], [5.972, 8.356, 8.919], [3.092, 10.142, 5.306], [4.138, 3.494, 8.567], [9.585, 4.79, 13.352], [0.037, 7.851, 20.504], [0.085, 9.602, 22.459], [7.146, 0.915, 17.069], [1.451, 9.6, 20.984], [1.211, 9.621, 18.876], [3.453, 3.225, 15.097], [6.7, 2.594, 21.002], [-0.099, 8.085, 18.279], [5.289, 0.848, 20.514], [7.825, 2.791, 17.199], [3.346, 4.695, 17.653], [9.292, 4.344, 22.094], [4.249, 2.799, 12.103], [8.144, 9.598, 22.524], [0.014, 4.242, 18.43], [4.248, 2.213, 17.752], [7.811, 4.343, 20.716], [9.525, 10.04, 17.526], [6.7, 6.094, 21.002], [2.887, 9.598, 22.518], [8.146, 6.098, 22.524], [1.451, 2.599, 20.981], [6.665, 9.466, 18.9], [5.302, 7.932, 18.336], [0.917, 4.38, 16.473], [0.946, 6.102, 18.701], [6.703, 9.596, 20.998], [8.611, 7.728, 17.749], [7.932, 9.155, 14.941], [5.33, 2.594, 22.475], [5.284, 4.343, 20.516], [1.45, 6.1, 20.984], [2.566, 7.851, 20.7], [6.375, 4.394, 16.837], [7.815, 7.846, 20.711], [9.29, 7.846, 22.094], [5.134, 4.247, 18.437], [5.924, 6.052, 18.934], [5.286, 7.839, 20.515], [8.145, 2.593, 22.528], [9.292, 0.847, 22.093], [5.331, 6.092, 22.475], [2.173, 6.193, 16.731], [0.035, 4.349, 20.503], [5.466, 0.671, 18.314], [8.202, 5.69, 10.921], [7.128, 7.558, 12.941], [0.087, 2.6, 22.46], [2.626, 2.868, 16.773], [6.483, 2.679, 18.89], [4.033, 4.348, 22.096], [5.33, 9.596, 22.465], [3.967, 4.559, 13.625], [8.939, 4.713, 17.365], [2.568, 0.848, 20.698], [9.407, 2.393, 18.342], [4.033, 7.847, 22.096], [3.948, 9.798, 18.683], [8.756, 2.883, 15.433], [0.312, 0.851, 18.276], [2.564, 4.352, 20.7], [0.086, 6.098, 22.461], [9.516, 4.611, 15.33], [0.039, 0.854, 20.502], [4.035, 0.846, 22.095], [1.626, 1.094, 16.764], [1.391, 2.733, 18.804], [7.817, 0.846, 20.708], [7.677, 9.301, 16.853], [2.888, 2.599, 22.511], [2.888, 6.101, 22.516], [5.122, 5.592, 14.958], [6.322, 7.231, 16.665], [7.72, 5.705, 12.811], [5.454, 7.078, 10.424], [0.494, 3.988, 12.132], [5.39, 9.626, 16.766], [3.097, 9.508, 16.739], [3.55, 7.449, 17.464], [7.8, 5.676, 15.032], [9.608, 1.562, 12.287]]}, "run_times": ["melt and quench of 2 cells with the learned potential PET-MAD, 64 runs (154 atoms): 2,175 to 4,203 s each on 4 vCPUs (AMD EPYC, Intel Xeon).", "r²SCAN relaxation, 128 runs (154 atoms): 75 to 1,168 s each on 16 vCPUs (AMD EPYC, Intel Xeon).", "HSE06 single point, 4 runs (154 atoms): 345 to 671 s each on 16 vCPUs (AMD EPYC, Intel Xeon)."]}